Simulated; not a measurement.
{"formula": "Rb3As2", "space_group": "C2/c", "property": "electric field gradients and quadrupole couplings", "method": {"name": "r²SCAN+rVV10", "program": "dft", "known_error": "In our tests on 74 crystals, none a known magnet or with a U, 83 quadrupole couplings lay typically 10% from the measured ones, but small ones can be far off, and in four salts with nearly degenerate d orbitals Fe's Mössbauer splittings were mostly 1.6 to 3 times too large."}, "notes": ["The gradients are for atoms at rest. Vzz is the tensor's principal value of largest size. A coupling is the size of eQVzz/h, for the isotope's tabulated quadrupole moment Q (Stone, IAEA, INDC(NDS)-0833, 2021). A site's number counts its element's sites in the structure's order.", "The gradients are those of the magnetic state, whose order, uneven filling of the orbitals or slight distortion can give a site a gradient or an asymmetry that the structure's symmetry forbids. Where it makes a site's atoms differ, the largest is given. An NQR line leaves out the hyperfine field of that order, which would split it."], "caution": "Some of these results are doubtful; see the notes after them.", "values": {"sites": {"Rb1": {"Vzz_1e21_V_per_m2": -2.64, "asymmetry": 0.27, "isotope": "87Rb", "quadrupole_coupling_size_MHz": 8.53, "highest_NQR_line_MHz": 4.31}, "Rb2": {"Vzz_1e21_V_per_m2": 2.39, "asymmetry": 0.08, "isotope": "87Rb", "quadrupole_coupling_size_MHz": 7.71, "highest_NQR_line_MHz": 3.86}, "As": {"Vzz_1e21_V_per_m2": 17.3, "asymmetry": 0.87, "Vzz_axis": "towards a neighbouring As", "isotope": "75As", "quadrupole_coupling_size_MHz": 130, "highest_NQR_line_MHz": 72.7}}}, "structure": {"cell": {"a": 8.995, "b": 9.05, "c": 9.068, "beta": 103.93}, "sites": [["Rb", "4e", 0, 0.1674, 0.25], ["Rb", "8f", 0.2162, 0.4565, 0.9861], ["As", "8f", 0.0865, 0.2198, 0.6677]], "relaxed_in": "r²SCAN+rVV10", "starting_structure": "a calculated one, made by putting other elements into a structure from the Materials Project or the Crystallography Open Database and relaxing it with the learned potential PET-OMat"}, "ground_state": {"method": "r²SCAN+rVV10", "program": "dft", "energy_above_hull_meV_per_atom": 19, "magnetic_order": "ferromagnetic", "kind_of_order_is_decided_in_this_method": false}, "notes_on_the_results": {"notes": ["By Löwdin's projections, As's p orbital along the axis of Vzz holds 1.07 electrons, and the two across it 1.55 each on average. These counts move charge from anions to cations, so they compare only between sites with like neighbours, and to about 0.03 electron. In our tests such counts followed large changes of a gradient, but not always those of about 10%.", "At Rb1 and Rb2, a coarser mesh of k-points may change the gradient by up to a quarter, or by 0.04 × 10²¹ V/m² where it is small.", "Where the asymmetry is near 1, Vzz's sign and axis say little.", "The remaining notes are on the crystal's structure and ground state.", "The magnetic order is undecided, since a rougher run with opposed spins, which are slight within the atomic spheres, ended near or below parallel spins and wasn't followed up. DFT often gives a metal weak moments that the real one lacks, so this one's may not be real."]}, "run_times": {"this_property": ["r²SCAN+rVV10 single point with electric field gradients, 2 runs (10 atoms, spin-polarised): 2.9 min (576 k-points) and 4.3 min (1,080 k-points) on 16 vCPUs (Intel Xeon).", "r²SCAN+rVV10 single point (10 atoms, 294 k-points, spin-polarised): 1.7 min on 16 vCPUs (Intel Xeon).", "Together these used 2.3 vCPU-hours."]}}